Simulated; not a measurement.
{"formula": "Cs3OsCl7", "space_group": "P4/mbm", "property": "magnetic ground state among collinear orders", "method": {"name": "r²SCAN+rVV10", "program": "dft", "known_error": "On insulators without a U in our tests, it told rightly whether a magnet has a net moment or is an antiferromagnet in 124 of 135, missed measured ordered moments by 0.4 μB on average, and gave an order to 9 of 22 that really have none. Its competing phases and elements may have used any of our builds. Put on one zero, their energies agreed within 0.13 meV per atom in nine of ten, but about one magnetic run in fifty ended in another state."}, "notes": ["The moments are spins alone, and a site's is that within a sphere whose radius is about 0.4 of its atom's shortest bond. That holds only a third to three quarters of a 4d or 5d ion's spin.", "A label such as Cl2 counts that element's sites, in the structure's order.", "The values with spin–orbit coupling rest on a further run, with no atom moved and the spins started along c. All the others leave it out.", "Without a U, the gap in r²SCAN+rVV10 of a compound with moments on an open d shell can be several times too narrow.", "The magnetic orders were compared without spin–orbit coupling, which is strong on Os, and can change which is lowest."], "caution": "Some of these results are doubtful; see the notes after them.", "structure": {"cell": {"a": 9.877, "c": 7.11}, "sites": [["Cs", "2a", 0, 0, 0], ["Cs", "4h", 0.1789, 0.6789, 0.5], ["Os", "2d", 0, 0.5, 0], ["Cl", "2b", 0, 0, 0.5], ["Cl", "4g", 0.1681, 0.6681, 0], ["Cl", "8k", 0.3822, 0.8822, 0.2321]], "relaxed_in": "r²SCAN+rVV10", "starting_structure": "a calculated one from the Alexandria database"}, "values": {"magnetic_order": "antiferromagnetic", "kind_of_order_is_decided_in_this_method": true, "net_moment_μB_per_formula_unit": 0.0, "site_moments_μB": {"Os": [1.2, -1.2], "Cl2": [0.03, -0.03], "Cl3": [0.05, -0.05]}, "with_spin_orbit": {"sizes_of_spin_moments_μB": {"Os": 1.1}}, "without_it_on_the_same_k_points": {"sizes_of_spin_moments_μB": {"Os": 1.2}}, "list_of_orders": [{"order": "the ground state's order (spins opposed in none of the Os–Os pairs at 6.98 Å and all at 7.11 Å)", "energy_meV_per_magnetic_atom": -3.3}, {"order": "spins opposed in half of the Os–Os pairs at 6.98 Å and all at 7.11 Å", "energy_meV_per_magnetic_atom": -2.8}, {"order": "spins opposed in all of the Os–Os pairs at 6.98 Å and all at 7.11 Å", "energy_meV_per_magnetic_atom": -1.9}, {"order": "parallel spins", "energy_meV_per_magnetic_atom": 0}]}, "ground_state": {"method": "r²SCAN+rVV10", "program": "dft", "energy_above_hull_meV_per_atom": 36}, "notes_on_the_results": {"notes": ["By their coarse meshes of k-points, the list's energies can be several meV off.", "Spins are parallel out to 6.98 Å, and opposed in all of the Os–Os pairs at 7.11 Å and in none at 9.88 Å. The spins form alternating (001) layers, 7.1 Å apart. With its spins parallel, the net moment is 2.00 μB per formula unit, which counts the spin outside the spheres too.", "This is the lowest state found from seven collinear starts. The list's distances and energies, per Os, are from rougher runs with fewer k-points, on the structure relaxed from parallel spins. With the full k-points, and relaxed only where that promised a gain, this state lies 3.2 meV per Os below parallel spins. Relaxing this order promised next to no gain, so its structure is the one to which the parallel start relaxed. The list leaves out further states, from +0.6 up.", "By the formula's charges, its Os has four 5d electrons, and in an octahedron spin–orbit coupling usually leaves such an ion with no moment (J = 0). So the real crystal may well have no moments on Os, and no order of them. In our tests K₂OsBr₆ and Ba₂YIrO₆ kept their moments even with the coupling, though both are really non-magnetic (Warzanowski et al., doi:10.1103/PhysRevB.108.125120, 2023; and Hammerath et al., arXiv:1707.06027, 2017)."]}}